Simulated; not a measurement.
{"what": "the Al 2p XPS line, atom by atom", "series": ["the Al 2p line in this stack, by the atom's bonds and depth, with typical atoms of the commonest and the most unlike bondings"], "stack": "amorphous Al₂O₃ on amorphous InGaZn₄O₇", "model": "The clean cell has 273 atoms and is 11.0 × 11.0 Å in the plane. It repeats 14 Å of amorphous InGaZn₄O₇ and 11 Å of amorphous Al₂O₃, with no vacuum. The periodic stack has 14 Å of amorphous InGaZn₄O₇ and 11 Å of amorphous Al₂O₃, with two abrupt interfaces and no hydrogen. Both glasses were melted and quenched together, with walls to keep their cations from mixing, on the learned potential NEP89, and then annealed on the learned potential PET-MAD, while a restraint kept the layers from polarising along the normal. This one was chosen from 10 that r²SCAN relaxed, by their energies, gaps, built-in fields and odd coordinations. r²SCAN aged it by keeping whichever of 490 local disturbances lowered it, and relaxed its atoms and its period at a fixed area. The disorder of so small a cell leaves a built-in field of about 0.6 V/nm in the amorphous Al₂O₃, in r²SCAN. It is one model of many possible local structures.", "method": "XPS binding energies by ΔSCF in VASP 6.6.1, with plane waves to 420 eV and PAW potentials, in the screened hybrid HSE06, the meta-GGA r²SCAN and the GGA PBEsol, each self-consistent. A binding energy is the total energy with one core electron taken from one atom, less the ground state's, with the atoms held. The valence electrons relax about the hole. The hole is spherical and has no spin, and the other core electrons are frozen, so there are no multiplets, spin–orbit splittings, satellites or widths. The structures were relaxed beforehand in our DFT code's HSE06. The runs have the one k-point (¼, ¼, ¼). The electron leaves the cell, and the hole's periodic images are removed by this study's own solution of Komsa and Pasquarello's model, with the layers' calculated optical permittivities. That leaves a lone hole at its nearest interface, with the thick layer on each side going on for ever, and with any layer of under 8.5 Å between them as it is. No layer has free carriers. The PAW files are Al_GW, Ga_d, In_d, O and Zn. VASP's warning from BRMIX comes once, as a charged cell's run starts from neutral atoms' densities, and is harmless there. Where mixing didn't settle, a run went on by direct minimisation, and any error from FEXCP is that first try's.", "known_errors": "Against measurements, this study's HSE06 values (r²SCAN's at metals) were off on average by 0.32 eV (28.4%) in 55 shifts of atoms at interfaces or defects (with the right sign in 50 of the 51 of 0.3 eV or more), 0.33 eV (12.1%) in 16 shifts between layers (with the right sign in 16 of the 16 of 0.3 eV or more) and 0.42 eV (42% of a typical shift of 1 eV) in 38 lines counted from another element's or from a metal's Fermi level. Our marks are 25% with nine right signs in ten for each of the first two groups, and 0.5 eV for the third. By those, the first misses. Without GeO₂'s values, whose miss led us to change Ge's PAW file, the first group was 0.29 eV (26.6%) off, and the first misses. 49 more measured values have no calculated one. A measured peak's assignment to a bonding is itself often inferred, and some were measured on another shell, as Ga's and Ge's 3d. As a test of the frozen core, HSE06's shifts between gas molecules were set against all-electron ΔSCF in PySCF: Al 2p was, on average over 2 shifts, 0.15 eV (12%) off. In r²SCAN, a cell of twice the area moved six shifts in three clean stacks by up to 0.04 eV (4% of a shift of 1 eV), and a 4 × 4 mesh of k-points by up to 0.01. A shift between two layers includes this model's interface dipole. Its error can only be judged from the band offsets, which have the functional's own error too.", "conventions": "A shift is positive where the binding energy is higher, and counts from a layer's mean line in the clean stack: Al 2p from that of the amorphous Al₂O₃. A mean line is that of the layer's regular inner atoms, with their mean initial state and the mean screening of up to three of them. A shift's initial-state part is that of the core's Kohn–Sham level in the ground state, and its final-state part is the rest, which comes from how the hole is screened. Where both layers have an element, each atom's shift counts from the layer in which it lies. No shift between the two layers is given, since this model's interface dipole is probably far from a real stack's. Each binding energy is calculated as a difference from the same line in a gas, and put on an absolute scale by the measured Al 2p at 79.33 eV in Al(C₅H₇O₂)₃ (as given in Schaaf, Lawrence Berkeley Laboratory preprint LBL-4176, 1975, on an old scale that is probably about 0.2 eV low). A shift uses no measured value. The valence edge of amorphous InGaZn₄O₇ is its bulk's, at the layer's middle in the clean stack, in each functional's own bands, and a crystal's includes spin–orbit coupling. Its distance from this cell's last filled level is our DFT code's, with r²SCAN's for PBEsol. A measurement from the Fermi level is higher by that level's height over the edge. An IAO charge is an atom's charge in our DFT code's intrinsic atomic orbitals, in HSE06, without the hole. Atoms keep their numbers in the clean stack. A depth counts from the plane that divides two layers, which an interface's own atoms can lie on either side of. Interface 1 is amorphous InGaZn₄O₇ under amorphous Al₂O₃. Interface 2 is amorphous InGaZn₄O₇ over amorphous Al₂O₃.", "mean_lines": [{"line": "Al 2p", "layer": "amorphous Al₂O₃", "inner_atoms": 26, "of_which_a_hole_counts_in_the_mean": 3, "shift_eV": "the zero", "standard_deviation_of_their_initial_state_shifts_in_PBEsol_eV": 0.28, "slope_of_the_layer's_initial_state_shifts_along_z_in_PBEsol_eV_per_nm": 0.39, "part of the line that is screening by the other layers, in the continuum model, eV": -0.05}], "atoms_with_a_hole": [{"atom": "Al185", "place": "0.7 Å into the amorphous InGaZn₄O₇ from interface 1", "bonds_angstrom": {"O203": 1.7, "O197": 1.735, "O116": 1.803, "O248": 1.891}, "iao_charge": 1.28, "parts_of_PBEsol's_shift_eV": {"initial_state": 0.06, "final_state": -0.24}}, {"atom": "Al186", "place": "2.0 Å into the amorphous Al₂O₃ from interface 1", "bonds_angstrom": {"O230": 1.711, "O104": 1.731, "O273": 1.814, "O261": 1.834}, "iao_charge": 1.29, "Al 2p shift, eV": {"HSE06": -0.31, "r²SCAN": -0.33, "PBEsol": -0.29}, "parts_of_PBEsol's_shift_eV": {"initial_state": -0.19, "final_state": -0.1}}, {"atom": "Al144", "place": "2.1 Å into the amorphous Al₂O₃ from interface 1", "bonds_angstrom": {"O216": 1.811, "O228": 1.868, "O273": 1.884, "O255": 1.928, "O101": 1.946, "O222": 2.018}, "iao_charge": 1.2, "Al 2p shift, eV": {"HSE06": -0.45, "r²SCAN": -0.43, "PBEsol": -0.45}, "parts_of_PBEsol's_shift_eV": {"initial_state": -0.28}}, {"atom": "Al160", "place": "5.2 Å into the amorphous Al₂O₃ from interface 1", "bonds_angstrom": {"O134": 1.762, "O220": 1.77, "O250": 1.773, "O268": 1.774}, "iao_charge": 1.37, "Al 2p shift, eV": {"HSE06": 0.23, "r²SCAN": 0.21, "PBEsol": 0.23}, "parts_of_PBEsol's_shift_eV": {"initial_state": 0.19, "final_state": 0.04}}, {"atom": "Al176", "place": "5.4 Å into the amorphous Al₂O₃ from interface 1", "bonds_angstrom": {"O216": 1.737, "O207": 1.857, "O199": 1.897, "O256": 1.965, "O229": 2.092}, "iao_charge": 1.31, "Al 2p shift, eV": {"HSE06": 0.02, "r²SCAN": 0.0, "PBEsol": -0.02}, "parts_of_PBEsol's_shift_eV": {"initial_state": 0.05, "final_state": -0.07}}, {"atom": "Al155", "place": "5.5 Å into the amorphous Al₂O₃ from interface 2", "bonds_angstrom": {"O210": 1.698, "O218": 1.73, "O270": 1.752, "O201": 1.787}, "iao_charge": 1.37, "Al 2p shift, eV": {"HSE06": -0.4, "r²SCAN": -0.41, "PBEsol": -0.36}, "parts_of_PBEsol's_shift_eV": {"initial_state": -0.38, "final_state": 0.02}}, {"atom": "Al147", "place": "5.2 Å into the amorphous Al₂O₃ from interface 2", "bonds_angstrom": {"O262": 1.766, "O231": 1.839, "O207": 1.906, "O218": 1.958, "O133": 1.99, "O229": 2.091}, "iao_charge": 1.3, "parts_of_PBEsol's_shift_eV": {"initial_state": -0.13, "final_state": -0.05}}, {"atom": "Al191", "place": "2.1 Å into the amorphous Al₂O₃ from interface 2", "bonds_angstrom": {"O272": 1.831, "O68": 1.896, "O126": 1.951, "O267": 1.963, "O238": 1.965, "O214": 2.027}, "iao_charge": 1.25, "Al 2p shift, eV": {"HSE06": 0.6, "r²SCAN": 0.57, "PBEsol": 0.52}, "parts_of_PBEsol's_shift_eV": {"initial_state": 0.65, "final_state": -0.13}}, {"atom": "Al170", "place": "1.8 Å into the amorphous Al₂O₃ from interface 2", "bonds_angstrom": {"O242": 1.771, "O205": 1.826, "O236": 1.874, "O264": 1.937, "O235": 1.955}, "iao_charge": 1.22, "Al 2p shift, eV": {"HSE06": -0.01, "r²SCAN": -0.03, "PBEsol": -0.06}, "parts_of_PBEsol's_shift_eV": {"initial_state": 0.13, "final_state": -0.19}}, {"atom": "Al152", "place": "1.5 Å into the amorphous Al₂O₃ from interface 2", "bonds_angstrom": {"O135": 1.746, "O221": 1.784, "O113": 1.796, "O129": 1.831}, "iao_charge": 1.29, "Al 2p shift, eV": {"HSE06": 0.2, "r²SCAN": 0.14, "PBEsol": 0.15}, "parts_of_PBEsol's_shift_eV": {"initial_state": 0.3, "final_state": -0.15}}], "agreement_of_the_functionals_on_those_shifts": {"margin": 0.1, "all methods": {"on_each_atom's_sign": {"agree": 8, "disagree": 0, "too_close_to_tell": 2}, "on_each_pair's_order": {"agree": 39, "disagree": 0, "too_close_to_tell": 6}}, "r²SCAN against HSE06": {"on_each_atom's_sign": {"agree": 8, "disagree": 0, "too_close_to_tell": 2}, "on_each_pair's_order": {"agree": 39, "disagree": 0, "too_close_to_tell": 6}, "mean_difference": -0.02, "mean_absolute_difference_as_percent_of_the_mean_size": 10.1, "mean_absolute_difference_in_changes_between_atoms_as_percent_of_their_mean_size": 7.2}, "PBEsol against HSE06": {"on_each_atom's_sign": {"agree": 8, "disagree": 0, "too_close_to_tell": 2}, "on_each_pair's_order": {"agree": 40, "disagree": 0, "too_close_to_tell": 5}, "mean_difference": -0.017, "mean_absolute_difference_as_percent_of_the_mean_size": 11.3, "mean_absolute_difference_in_changes_between_atoms_as_percent_of_their_mean_size": 11.4}}, "PBEsol's initial-state shifts of all the Al atoms, with no hole": [{"layer": "amorphous Al₂O₃", "bonded_to": "four O", "atoms": 25, "mean_eV": 0.0, "range_eV": [-0.92, 0.9]}, {"layer": "amorphous Al₂O₃", "bonded_to": "five O", "atoms": 21, "mean_eV": 0.12, "range_eV": [-0.37, 0.37]}, {"layer": "amorphous Al₂O₃", "bonded_to": "six O", "atoms": 6, "mean_eV": 0.01, "range_eV": [-0.36, 0.65]}], "median minutes for one hole on 32 CPUs, with each functional starting from the last one's orbitals": {"PBEsol": 6.1, "r²SCAN": 5.1, "HSE06": 47.9}, "run_times": ["single points of the ground state in VASP, in PBEsol, then r²SCAN, then HSE06 (273 atoms): 5,150 s on 32 vCPUs (AMD EPYC).", "single points with a core hole in VASP, in PBEsol, then r²SCAN, then HSE06, 10 runs (273 atoms): 2,807 to 4,486 s each on 32 vCPUs (AMD EPYC, Intel Xeon)."]}